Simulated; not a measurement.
{"formula": "K4(Se2)(SeH)2", "space_group": "C2/m", "property": "spin–orbit splittings at the band edges", "method": {"name": "r²SCAN with spin–orbit coupling", "program": "dft", "known_error": "In our tests on 11 semiconductors with no atom heavier than tellurium, r²SCAN's split-off energies were typically 5% under the measured ones (in Carrier and Wei, arXiv:cond-mat/0403409), while its gaps are usually too narrow, and its spin splittings have had only one test against measurement (Sakano et al., arXiv:1205.3005)."}, "notes": ["The bands, and so the gap, were made self-consistent with spin–orbit coupling, with no atom moved.", "The crystal has an inversion, which with time reversal keeps every level twofold, so no band's spins are split.", "Coordinates of k are in the reciprocal axes of the conventional cell.", "The remaining notes are on the crystal's structure and ground state.", "The gap in r²SCAN+rVV10 is typically 20 to 30% too narrow, by our tests."], "values": {"r²SCAN_gap_without_the_coupling_eV": 1.76, "r²SCAN_gap_with_the_coupling_eV": 1.73, "valence_top_at": "zone-boundary point k = (1, 0, 0)", "conduction_bottom_at": "near k = (0.17, 0, −0.42)", "valence_spin_splitting_meV": 0, "valence_spin_splitting_coefficient_α_eV_Å": 0, "conduction_spin_splitting_meV": 0, "conduction_spin_splitting_coefficient_α_eV_Å": 0}, "structure": {"cell": {"a": 11.316, "b": 4.781, "c": 11.101, "beta": 111.41}, "sites": [["K", "4i", 0.0842, 0, 0.3946], ["K", "4i", 0.3248, 0, 0.8769], ["H", "4i", 0.3113, 0, 0.2177], ["Se", "4i", 0.0441, 0, 0.9168], ["Se", "4i", 0.3638, 0, 0.3602]], "relaxed_in": "r²SCAN+rVV10", "starting_structure": "a calculated one from the Alexandria database"}, "ground_state": {"method": "r²SCAN+rVV10", "program": "dft", "energy_above_hull_meV_per_atom": 35, "magnetic_order": "none"}, "notes_on_the_results": {"notes": ["Without the coupling, neither edge is a threefold level that lies clear of the other bands, so no split-off energy is given."]}, "run_times": {"this_property": ["r²SCAN single point, 2 runs (10 atoms): 7 s (40 k-points) and 21 s (128 k-points) on 4 vCPUs (Intel Xeon).", "r²SCAN single point with band energies (10 atoms, 40 k-points, bands at 87 k-points): 7 s on 16 vCPUs (Intel Xeon).", "r²SCAN single point with band energies, 2 runs (10 atoms, 40 k-points): 12 s (bands at 35 k-points) and 15 s (bands at 22 k-points) on 4 vCPUs (Intel Xeon).", "r²SCAN+SOC single point with band energies (10 atoms, 40 k-points, with a search for the band edges over many further k-points): 23 s on 16 vCPUs (Intel Xeon).", "Together these used 12 vCPU-minutes."]}}